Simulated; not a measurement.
{"material": "amorphous In₅₇Ga₂₄Sn₁₉ oxide", "nominal_atomic_percent": {"Ga": 9.25, "In": 21.97, "O": 61.46, "Sn": 7.32}, "how_its_cells_were_made": "The learned potential PET-MAD-S 1.6 cooled 6 melts of about 98 atoms (starting temperature 3400 to 4400 K) at 75 to 240 K/ps, with its pressure corrected to DFT's, to 45% of their starting temperature, and then to 300 K in a few ps. VASP, in r²SCAN+rVV10 without spin, then relaxed each glass's atoms and volume at 0 K. Springs kept the hot anions from pairing. So fast a quench leaves more disorder than a real glass has, and the composition may really crystallise or unmix.", "cell": "Number 2 of 6. One cell's values scatter about the glass's.", "atoms_in_the_cell": {"Ga": 9, "In": 21, "O": 59, "Sn": 7}, "structure": {"method": "A learned potential's quench, last relaxed in r²SCAN+rVV10 by our DFT code.", "cubic_cell_side_angstrom": 10.629, "positions_angstrom": {"Ga": [[3.66, 4.0, 5.99], [4.97, 6.21, 10.33], [2.83, 3.57, 9.08], [3.3, 0.89, 10.39], [9.45, 6.13, 2.19], [0.94, 2.99, 6.02], [7.8, 7.16, 10.34], [3.74, 9.89, 2.65], [9.4, 0.92, 5.5]], "In": [[7.47, 4.1, 0.62], [10.62, 5.97, 9.63], [4.3, 7.29, 5.04], [9.4, 3.56, 3.81], [0.78, 0.65, 8.39], [6.43, 9.91, 4.92], [5.06, 8.97, 7.83], [10.6, 9.15, 10.58], [0.95, 0.69, 3.1], [1.44, 7.04, 3.14], [1.36, 9.17, 6.02], [7.37, 6.42, 5.09], [2.95, 6.48, 7.89], [2.93, 8.19, 0.37], [6.0, 5.24, 7.8], [6.39, 2.74, 5.61], [8.63, 8.93, 7.6], [6.39, 9.96, 10.61], [8.7, 3.22, 8.07], [5.99, 1.62, 2.31], [6.12, 7.75, 2.3]], "O": [[6.93, 9.36, 8.71], [4.67, 2.64, 7.04], [5.35, 1.25, 4.34], [5.03, 10.49, 6.44], [7.27, 4.62, 6.31], [4.23, 2.62, 10.03], [6.46, 6.73, 9.09], [0.61, 2.07, 1.49], [7.05, 1.29, 0.28], [10.11, 7.79, 2.49], [4.9, 8.9, 1.05], [7.74, 8.59, 1.01], [4.79, 0.19, 9.31], [10.27, 1.97, 7.02], [5.7, 6.26, 3.69], [7.3, 0.01, 2.97], [4.33, 5.67, 6.51], [7.59, 8.17, 3.84], [2.17, 4.08, 7.33], [10.62, 9.55, 7.53], [2.59, 2.69, 5.2], [8.47, 5.39, 3.53], [2.27, 8.79, 2.3], [1.95, 1.93, 9.46], [8.18, 10.27, 6.03], [6.06, 7.87, 6.16], [6.72, 3.82, 9.24], [3.07, 3.47, 2.34], [4.13, 5.07, 9.06], [8.54, 2.8, 2.03], [4.87, 8.94, 3.76], [0.04, 4.49, 5.36], [6.51, 6.14, 0.87], [10.27, 10.13, 4.37], [4.06, 0.74, 1.55], [2.04, 10.02, 10.25], [3.87, 6.18, 1.22], [8.85, 7.21, 6.36], [0.13, 2.05, 4.45], [9.22, 3.15, 10.09], [5.87, 3.65, 1.92], [8.22, 2.24, 4.89], [10.02, 10.45, 1.67], [9.77, 0.28, 9.74], [0.85, 7.36, 5.14], [8.99, 5.74, 0.45], [1.57, 4.57, 10.16], [3.22, 8.24, 6.62], [9.29, 7.83, 9.41], [4.91, 3.9, 4.6], [9.71, 5.0, 8.01], [0.42, 5.15, 2.42], [2.67, 0.03, 4.06], [4.02, 7.69, 9.29], [3.04, 6.0, 3.92], [1.01, 7.36, 0.24], [0.98, 6.83, 7.93], [2.11, 0.39, 6.72], [7.22, 1.85, 7.54]], "Sn": [[4.45, 4.84, 2.84], [8.91, 9.37, 2.98], [10.47, 6.12, 6.46], [9.3, 1.54, 0.62], [3.66, 1.02, 5.59], [1.49, 3.83, 1.35], [5.72, 2.01, 8.84]]}}, "density": {"method": "The volume that VASP's r²SCAN+rVV10 gave after the learned potential's quench.", "known_error": "It was 4% from the measured density (root mean square) in 45 oxide glasses and dense films.", "g_per_cm3": 6.66}, "thermal_conductivity": {"method": "Calculated by the harmonic theory of Allen and Feldman, in r²SCAN+rVV10 without spin, by our plane-wave PAW DFT code. That relaxed the cell's atoms again at its volume, to 0.003 eV/Å, and found its force constants by perturbation theory, at 500 eV and Γ. They were interpolated to 4×4×4 wavevectors, with the long-ranged forces of the Born charges. A mode's diffusivity sums its couplings to the others by the heat flux, and we gave that sum's delta function a Gaussian's standard deviation of 1.1 meV, which is four spacings of the lower half of the modes. The modes have Bose–Einstein statistics, and the structure is frozen at every temperature. Anharmonicity, the long free paths of sound waves, any electrons' heat and a film's interfaces are left out.", "known_error": "It usually reads low, and it failed its check on films. For about 55 bulk oxide glasses at room temperature, it gave a median 0.8 of the measured value, and 0.65 to 1.1 for eight in ten. About a quarter of those were measured as diffusivities, which we multiplied by our own heat capacities. For 19 oxide and nitride films the median was 0.8 too, but that range was 0.5 to 1.6, and it predicted the changes between one laboratory's films no better than assuming none. In–Zn and In–Ga–Zn oxides read 0.45 to 0.75, and no oxide of Hf or Zr could be checked. Other temperatures are nearly unchecked, and the cold values can be much lower still, as Si₃N₄'s was at 100 K.", "at_300_k_w_per_m_k": 0.836, "along_x_y_and_z_at_300_k_w_per_m_k": [0.826, 0.84, 0.843], "by_temperature_w_per_m_k": {"100 K": 0.461, "150 K": 0.61, "200 K": 0.714, "250 K": 0.786, "300 K": 0.836, "400 K": 0.898, "500 K": 0.931, "600 K": 0.951}}, "dielectric_response": {"method": "Perturbation theory in r²SCAN+rVV10 by our DFT code, on a shifted 2×2×2 mesh, with the ions' part from the harmonic modes at Γ. One soft mode can dominate that part in a cell.", "known_error": "These weren't themselves checked against measurements. In 356 oxide cells both constants were a median 2% above those of a method in VASP, whose static constant erred by about 25% against measured oxides. That one was 1.6 to 1.8 times too high for five of nine films with much La or Zr, and only 0.4 to 0.6 of the four highest measured constants, those of Nb₂O₅, SrTa₂O₆, LaLuO₃ and a bismuth borate.", "electronic_dielectric_constant": 4.35, "static_dielectric_constant": 21.3, "mean_born_charges_e": {"Ga": 3.01, "In": 3.32, "O": -2.12, "Sn": 4.04}}, "notes_on_the_results": {"remarks": ["1 of the 6 melts showed Bragg peaks at first, and ended amorphous only when cooled again, faster."]}, "run_times": ["r²SCAN+rVV10 relaxation, perturbation theory with a field and Allen–Feldman sums in our DFT code (96 atoms): 588 s on 16 vCPUs (AMD EPYC)."]}